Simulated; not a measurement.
{"subject": "a clean grain boundary", "material": "Cu (fcc)", "boundary": "Σ99 (771)[1-10] symmetric tilt boundary", "method": "Plane-wave PAW DFT in our DFT code, at 0 K, without vibrations or spin–orbit coupling. The cell is a periodic bicrystal of 112 atoms, with two equivalent boundaries about 20 Å apart. r²SCAN relaxed its atoms (to 0.01 eV/Å, from a shaken start in place of the program's test for saddles) and its third vector, with the other two held at r²SCAN's bulk lattice. The boundary's energy is the bicrystal's excess over the perfect crystal, on the same k-points in the plane. The work of separation is the energy to part one boundary into two faces in the same repeat, so it has no plastic work and no larger reconstruction. The faces are as the cut leaves them, and may keep part of the boundary. r²SCAN relaxed the faces on a coarser mesh, and their energy is on the bicrystal's. The values in PBEsol and RPBE are single points on r²SCAN's structures, scaled evenly to each method's own bulk volume. The bicrystal's mesh has 102 k-points, a Gaussian smearing of 0.15 eV is extrapolated to none, and the smooth cutoff's middle is 450 eV in r²SCAN, 450 eV in PBEsol and 450 eV in RPBE. The search for lower electronic states was on for these energies.", "search": "Potentials only proposed the structures. 1,437 trials, many with annealing, varied the grains' slide and the boundary's number of atoms, in repeats of up to 2 coincidence cells. Most ran on the learned potential NEP89, and the learned potential PET-MAD ranked the best. The first two searches, which were independent, ended on the same energy. r²SCAN relaxed 4 candidates, and this is the lowest that ended soundly, or the simplest within 0.003 J/m² plus 0.7% of it. The cut is the weakest that the potential found among 62 flat and wavy ones, with the two weakest compared in r²SCAN.", "lab_check": "This sort missed its lab check, of clean boundaries in metals. The median of three of our higher-energy boundaries stood for a polycrystal. The energies were measured hot, and ours are at 0 K. Works of separation are unchecked.", "our_tests": "These are of samples from all our crystals. Of 62 boundaries searched again, about three times as long and from other seeds, 4 fell by 3 to 5% in energy and no other by over 1%. In 30, grains 1.7 times as thick changed the energy by 1.3% on average (at most 6.5%), and the excess volume by 0.03 Å (10% of its mean). Relaxing 13 again, with no symmetry and the program's own tolerances and test for saddles, left 12 within 0.5%, while one grain of the other transformed. On six, VASP's r²SCAN was within 3% of our DFT code's in the work of separation, and in the energy within 4%, or 0.003 J/m² for a twin of 0.02.", "geometry": {"relation": "The upper grain is the lower one turned by 180° about the boundary's normal.", "disorientation_deg": 11.5, "lower_grain's_directions": {"x": "[1-10]", "y": "[1 1 -14]"}, "r²SCAN_lattice_constants_A": [3.576, 3.576, 3.576], "in_series": ["symmetric tilt about [1-10], at 168.5° (the tilt angle, which is 0° on (001))"]}, "boundary_energy_J_m2": {"r²SCAN": 0.696, "PBEsol": 0.73, "RPBE": 0.569}, "work_of_separation_J_m2": {"r²SCAN": 2.98, "PBEsol": 3.13, "RPBE": 2.09}, "agreement": "The methods agree on the sign of the boundary's energy, and span 23% of r²SCAN's value. The methods agree on the sign of the work of separation, and span 35% of r²SCAN's value.", "r²SCAN_plain_faces": {"about": "r²SCAN relaxed the perfect crystal's slab, 14 Å thick or more and in its smallest repeat, at the flat cut on this plane that the potential found weakest. Where the grains' planes differ, it's the mean of their two slabs. The work to those faces is the work of that cleaving less the boundary's energy.", "work_of_cleaving_the_perfect_crystal_J_m2": 3.68, "work_of_separation_to_those_faces_J_m2": 2.98}, "r²SCAN_form": {"about": "A bond joins atoms within 3.05 Å. An atom is disturbed if its nearest shells, of twelve or more atoms, lie, as a root mean square, over a tenth of the shortest bond from their places in either grain. A hole's radius is the distance from its middle to the nearest nucleus. Counts are for one boundary.", "excess_volume_A3_per_A2": 0.25, "repeat_in_coincidence_cells": 1, "repeat's_area_A2": 31.8, "the_boundary's_plane_is": "a mirror", "disturbed_atoms_per_nm2": 15.7, "net_bonds_missing_per_nm2": 9.4, "bonds_cut_in_separation_per_nm2": 66.0, "shortest_distances_A": {"bicrystal": {"Cu–Cu": 2.29}, "bulk": {"Cu–Cu": 2.53}}, "roomiest_hole's_radius_A": {"bicrystal": 2.0, "bulk": 1.79}}, "r²SCAN_sites": {"about": "The 11 most disturbed of the boundary's unlike sites, and then the bulk's.", "columns": ["element", "height_over_the_boundary_A", "in_each_repeat", "bonds", "shortest_bond_A", "mean_bond_A", "voronoi_volume_A3", "bader_charge_e"], "rows": [["Cu", 1.14, 2, 10, 2.29, 2.46, 11.7, -0.03], ["Cu", 0.0, 1, 12, 2.53, 2.64, 13.1, 0.02], ["Cu", 1.76, 2, 11, 2.45, 2.56, 12.7, 0.0], ["Cu", 0.0, 1, 12, 2.44, 2.51, 11.1, -0.01], ["Cu", 0.0, 1, 12, 2.53, 2.55, 11.7, 0.0], ["Cu", 1.29, 2, 12, 2.51, 2.57, 12.0, 0.01], ["Cu", 1.25, 2, 12, 2.5, 2.53, 11.4, 0.0], ["Cu", 3.46, 2, 12, 2.34, 2.55, 11.5, 0.01], ["Cu", 2.86, 2, 12, 2.47, 2.55, 11.6, -0.01], ["Cu", 2.55, 2, 12, 2.49, 2.55, 11.7, 0.01], ["Cu", 2.44, 2, 12, 2.43, 2.52, 11.3, 0.0], ["Cu", "bulk", null, 12, 2.53, 2.53, 11.4, 0.0]]}, "r²SCAN_other_forms": [{"repeat_in_coincidence_cells": 1, "boundary_energy_J_m2": 0.716, "excess_volume_A3_per_A2": 0.16}, {"repeat_in_coincidence_cells": 1, "boundary_energy_J_m2": 0.713, "excess_volume_A3_per_A2": 0.22}], "r²SCAN_structure": {"about": "The relaxed bicrystal, in Cartesian Å. One boundary lies at z = 20.37, and the other at about 0.", "cell": [[2.528, 0.0, 0.0], [-1.264, 12.578, 0.0], [0.0, 0.0, 40.746]], "atoms": ["Cu 1.26 7.94 0.00", "Cu 1.26 11.61 0.00", "Cu 0.00 2.64 0.00", "Cu 1.26 4.49 1.14", "Cu 1.26 0.86 1.25", "Cu 0.00 9.81 1.29", "Cu 0.00 6.50 1.76", "Cu 0.00 2.77 2.44", "Cu 1.26 11.70 2.55", "Cu 1.26 8.31 2.86", "Cu 1.26 4.78 3.46", "Cu 1.26 1.05 3.74", "Cu 0.00 10.14 4.00", "Cu 0.00 6.69 4.38", "Cu 0.00 3.04 4.85", "Cu 1.26 12.01 5.14", "Cu 1.26 8.54 5.48", "Cu 1.26 4.99 5.89", "Cu 1.26 1.36 6.24", "Cu 0.00 10.40 6.58", "Cu 0.00 6.89 6.94", "Cu 0.00 3.30 7.32", "Cu 1.26 12.30 7.67", "Cu 1.26 8.77 8.03", "Cu 1.26 5.22 8.39", "Cu 1.26 1.64 8.75", "Cu 0.00 10.67 9.11", "Cu 0.00 7.12 9.47", "Cu 0.00 3.56 9.82", "Cu 0.00 0.00 10.19", "Cu 1.26 9.02 10.55", "Cu 1.26 5.46 10.91", "Cu 1.26 1.91 11.26", "Cu 0.00 10.93 11.63", "Cu 0.00 7.36 11.99", "Cu 0.00 3.81 12.35", "Cu 0.00 0.27 12.70", "Cu 1.26 9.28 13.06", "Cu 1.26 5.69 13.44", "Cu 1.26 2.17 13.79", "Cu 0.00 11.22 14.14", "Cu 0.00 7.58 14.48", "Cu 0.00 4.04 14.90", "Cu 0.00 0.57 15.24", "Cu 1.26 9.54 15.52", "Cu 1.26 5.88 15.99", "Cu 1.26 2.44 16.37", "Cu 0.00 11.52 16.63", "Cu 0.00 7.80 16.91", "Cu 0.00 4.26 17.51", "Cu 0.00 0.87 17.83", "Cu 1.26 9.81 17.94", "Cu 1.26 6.07 18.61", "Cu 1.26 2.76 19.08", "Cu 0.00 11.72 19.12", "Cu 0.00 8.08 19.23", "Cu 0.00 4.64 20.37", "Cu 0.00 0.97 20.37", "Cu 1.26 9.94 20.37", "Cu 0.00 8.08 21.52", "Cu 0.00 11.72 21.62", "Cu 1.26 2.76 21.67", "Cu 1.26 6.07 22.13", "Cu 1.26 9.81 22.81", "Cu 0.00 0.87 22.92", "Cu 0.00 4.26 23.23", "Cu 0.00 7.80 23.84", "Cu 0.00 11.52 24.11", "Cu 1.26 2.44 24.38", "Cu 1.26 5.88 24.76", "Cu 1.26 9.54 25.22", "Cu 0.00 0.57 25.51", "Cu 0.00 4.04 25.85", "Cu 0.00 7.58 26.27", "Cu 0.00 11.22 26.61", "Cu 1.26 2.17 26.96", "Cu 1.26 5.69 27.31", "Cu 1.26 9.28 27.69", "Cu 0.00 0.27 28.04", "Cu 0.00 3.81 28.40", "Cu 0.00 7.36 28.76", "Cu 0.00 10.93 29.12", "Cu 1.26 1.91 29.49", "Cu 1.26 5.46 29.84", "Cu 1.26 9.02 30.20", "Cu 0.00 0.00 30.56", "Cu 0.00 3.56 30.92", "Cu 0.00 7.12 31.28", "Cu 0.00 10.67 31.63", "Cu 1.26 1.64 32.00", "Cu 1.26 5.22 32.36", "Cu 1.26 8.77 32.72", "Cu 1.26 12.30 33.08", "Cu 0.00 3.30 33.43", "Cu 0.00 6.89 33.81", "Cu 0.00 10.40 34.16", "Cu 1.26 1.36 34.51", "Cu 1.26 4.99 34.85", "Cu 1.26 8.54 35.27", "Cu 1.26 12.01 35.61", "Cu 0.00 3.04 35.90", "Cu 0.00 6.69 36.36", "Cu 0.00 10.14 36.74", "Cu 1.26 1.05 37.00", "Cu 1.26 4.78 37.28", "Cu 1.26 8.31 37.89", "Cu 1.26 11.70 38.20", "Cu 0.00 2.77 38.31", "Cu 0.00 6.50 38.98", "Cu 0.00 9.81 39.45", "Cu 1.26 0.86 39.49", "Cu 1.26 4.49 39.60"]}, "run_times": ["search for the boundary's low forms, on the learned potential NEP89 (in LAMMPS) and the learned potential PET-MAD, 2 runs: 624 to 715 s each on 16 vCPUs (AMD EPYC, Intel Xeon).", "r²SCAN relaxation of the bulk, in our DFT code (1 atoms): 13 s on 16 vCPUs (AMD EPYC).", "r²SCAN relaxation of one form of the boundary, with single points of it and of the perfect crystal, in our DFT code, 4 runs (112 to 222 atoms): 22 to 65 s each on one H100.", "r²SCAN single points of the bicrystal and the perfect crystal, in our DFT code, 3 runs (112 to 114 atoms): 94 to 122 s each on one H100.", "search for the weakest cut, on the learned potential PET-MAD (112 atoms): 82 s on 16 vCPUs (Intel Xeon).", "r²SCAN relaxation and single point of the cleaved cell, in our DFT code, 3 runs (39 to 112 atoms): 20 to 122 s each on one H100.", "PBEsol relaxation of the bulk, in our DFT code (1 atoms): 12 s on 16 vCPUs (AMD EPYC).", "PBEsol single points of the bicrystal and the perfect crystal, in our DFT code (112 atoms): 47 s on one H100.", "PBEsol single point of the cleaved cell, in our DFT code (112 atoms): 67 s on one H100.", "RPBE relaxation of the bulk, in our DFT code (1 atoms): 13 s on 16 vCPUs (AMD EPYC).", "RPBE single points of the bicrystal and the perfect crystal, in our DFT code (112 atoms): 48 s on one H100.", "RPBE single point of the cleaved cell, in our DFT code (112 atoms): 54 s on one H100.", "search for the perfect crystal's weakest flat cut, on the learned potential PET-MAD (39 atoms): 30 s on 8 vCPUs (AMD EPYC)."]}